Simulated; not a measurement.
{"formula": "Yb5Pd2", "space_group": "C2/c", "property": "Bader charges", "method": {"name": "r²SCAN, with Bader's analysis of the density", "program": "our DFT code", "known_error": "In our tests on over 100 crystals, our DFT code's and VASP's mean charges of an element differed by 0.01 e in the median, and by about 0.3 e at most, in perchlorates, where our DFT code's match a calculation with all the electrons."}, "notes": ["Sites are numbered by element in the order of the structure's list, and are given only where an element's atoms differ by 0.05 e or more.", "A Bader charge is not an oxidation state: in a salt it's usually smaller, and in an alloy it also counts how the atoms share the space.", "Our own script averages the atoms' charges, and gives any maximum of the density on a bond between two like atoms of a non-metal or metalloid to those atoms.", "Electrons between the atoms, as in an electride, count as an atom's unless the density has a maximum there.", "The values leave out spin–orbit coupling.", "The remaining notes are on the crystal's structure and ground state.", "r²SCAN binds trivalent Yb too weakly, by about 0.6 eV for each Yb atom beyond its usual error, and divalent YbCl₂ by 0.4, in our tests against measurement. It also puts Yb's filled 4f levels too high, which narrows the gap of a compound of divalent Yb or closes it."], "caution": "The crystal's structure or ground state is in some doubt; see the notes after the results.", "values": {"mean_charges_e": {"Yb": 0.91, "Pd": -2.29}, "charges_of_unlike_sites_e": {"Yb1": 1.05, "Yb2": 0.94, "Yb3": 0.83}, "mean_basin_volumes_Å3": {"Yb": 23.5, "Pd": 36.8}}, "structure": {"cell": {"a": 15.99, "b": 6.431, "c": 7.491, "beta": 97.37}, "sites": [["Yb", "4e", 0, 0.0866, 0.25], ["Yb", "8f", 0.0916, 0.386, 0.9208], ["Yb", "8f", 0.2185, 0.0827, 0.316], ["Pd", "8f", 0.1095, 0.2037, 0.5796]], "relaxed_in": "r²SCAN", "starting_structure": "a calculated one from the Materials Project"}, "ground_state": {"method": "r²SCAN", "program": "our DFT code", "energy_above_hull_meV_per_atom": 0, "magnetic_order": "none"}, "notes_on_the_results": {"notes": ["The remaining notes are on the crystal's structure and ground state.", "Spin–orbit coupling takes the ground state's density of states at the Fermi level from 0.84 to 5.55 per eV per atom. So large a change may come from a sharp peak, and is then unreliable."]}, "run_times": {"this_property": ["Our DFT code, r²SCAN single point with Bader charges (14 atoms, 240 k-points): 57 s on 16 vCPUs (AMD EPYC)."]}}